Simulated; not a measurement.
{"formula": "Li4SnRuO6", "space_group": "C2", "property": "effective masses", "method": {"name": "r²SCAN without spin–orbit coupling or phonons, as the bare bands' conductivity masses, averaged over each edge's carriers at 300 K", "program": "The DFT code and BoltzTraP2 26.3.1"}, "notes": ["A carrier's mass is the harmonic mean over directions.", "The distance to the next band is the least at one k-point, among the states within 0.1 eV of the edge.", "The masses are averaged over magnetic domains.", "A density-of-states mass is that of one band with both spins which would hold as many carriers.", "Spin–orbit coupling on its heavy atoms can change the masses markedly.", "The moments are held in their order, which a real crystal may have lost at 300 K. Another order, even of nearly the same energy, can halve or double a heavy mass.", "Coordinates of k are in the reciprocal axes of the conventional cell.", "The remaining notes are on the crystal's structure and ground state.", "The magnetic orders were compared without spin–orbit coupling, which is strong on Ru, and can change which is lowest.", "r²SCAN can choose the wrong magnetic order, or give one to a crystal that really has none."], "caution": "Some of these results are doubtful; see the notes after them.", "values": {"electron_mass_mₑ": 5.2, "electron_masses_by_direction_mₑ": {"along b": 3.1, "at 3° from a": 5.8, "at 3° from the normal to the ab plane": 13}, "electron_density_of_states_mass_mₑ": 8.3, "effective_density_of_conduction_states_at_300_K_per_cm3": 6e+20, "conduction_bottom_at": "near k = (0.16, 0.9, −0.48)", "distance_to_the_next_conduction_band_of_its_spin_eV": 0.13, "distance_to_the_conduction_bottom_of_the_other_spin_eV": 1.98, "hole_mass_mₑ": 6.4, "hole_masses_by_direction_mₑ": {"at 10° from [10−1]": 5.4, "at 11° from [101]": 7.1, "along b": 7.1}, "hole_density_of_states_mass_mₑ": 6.8, "effective_density_of_valence_states_at_300_K_per_cm3": 4.5e+20, "valence_top_at": "near k = (0.25, 0.99, −0.11)", "distance_to_the_next_valence_band_of_its_spin_eV": 2.11, "distance_to_the_valence_top_of_the_other_spin_eV": 0.56}, "structure": {"cell": {"a": 5.244, "b": 9.032, "c": 5.148, "beta": 109.78}, "sites": [["Li", "2a", 0, 0, 0], ["Li", "2a", 0, 0.3172, 0], ["Li", "2a", 0, 0.687, 0], ["Li", "2b", 0, 0.167, 0.5], ["Sn", "2b", 0, 0.4985, 0.5], ["Ru", "2b", 0, 0.8337, 0.5], ["O", "4c", 0.2275, 0.6692, 0.7364], ["O", "4c", 0.2445, 0.8383, 0.2653], ["O", "4c", 0.2441, 0.9862, 0.7314]], "relaxed_in": "r²SCAN", "starting_structure": "a calculated one from the Open Quantum Materials Database"}, "ground_state": {"method": "r²SCAN", "program": "dft", "energy_above_hull_meV_per_atom": 20, "magnetic_order": "ferromagnetic", "kind_of_order_is_decided_in_this_method": false}, "notes_on_the_results": {"notes": ["HSE06 puts the conduction bottom at zone-boundary point k = (0, 1, 0), so the electrons' masses may differ from these.", "The gap of these bands, 0.50 eV, is well under HSE06's, 2.03, but HSE06 can overstate the gaps of such compounds, so either may be the nearer.", "The real crystal may be a metal, without these band edges.", "The remaining notes are on the crystal's structure and ground state.", "The magnetic order is undecided, since an order that lay near or below parallel spins in rougher runs has no final run on this structure.", "A distortion to a lower symmetry strains the crystal by up to 0.8% and shifts atoms by up to 0.05 Å, which is averaged out in the structure that is given.", "Without a U, the gap in r²SCAN of a compound with moments on an open d shell can be several times too narrow."], "on_the_method": {"known_error": "We have no test on magnets or on bands as narrow as its electrons' and holes', whose masses depend strongly on the functional, and whose real carriers often hop as small polarons."}}, "run_times": {"this_property": ["r²SCAN single point with band energies, 5 runs (12 atoms, 7×7×7 k-mesh, spin-polarised): from 35 s (bands at 2 k-points) to 71 s (bands at 320 k-points) on 16 vCPUs (Intel Xeon), summing to 4.3 min.", "BoltzTraP2, band interpolation and Boltzmann transport (12 atoms, 3 bands, 522 irreducible k-points): 8 s on 4 vCPUs (AMD EPYC).", "Together these used 69 vCPU-minutes."]}}